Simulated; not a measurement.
{"series": "Core levels after adsorption of substituted benzenes on dried amorphous SiO₂, with strained, exposed Si and 1.4 free OH per nm²", "what_changes": "the substituent", "about": "These values are gathered from the members' own records, and the series may have further members that aren't given here. A pair of members is compared in the methods that have both. The methods disagree on it if two put it in opposite orders, each by more than any stated margin, and it's otherwise too close to tell if one is within that margin. Signs are counted likewise. A percentage is null where the mean size is within the margin. Agreement between methods doesn't show that they're right.", "quantities": [{"quantity": "shift of the named atom's line from the free molecule's, in eV", "methods_and_checks": ["Plane-wave PAW DFT in VASP 6.6.1, as the difference of total energies with and without a core hole, corrected on a surface for the hole's periodic images. Each functional takes the same structure, which r²SCAN+rVV10 in our DFT code relaxed, mostly from a learned potential's proposal. Each element's binding energies are tied to one measured line, so the functionals' agreement on their size shows little, and it's their changes between members that test them. The runs have a frozen core, and on our test molecules r²SCAN's 2p shifts of Al, Si, P and S were on average 6 to 7% larger than all-electron PySCF's, by up to 0.6 eV, and some metals' were off by as large a share or more. A small shift whose initial- and final-state parts nearly cancel can be off by a larger one. A member with unlike atoms of an element gives the sort that its note names. Unless the quantity names an element, that atom can be of another element from one member to the next, as the one that binds comes first. Outside metals each face has its own zero, its vacuum level, so a change of binding energy between faces includes that of their potentials, and spectra wouldn't show it as it stands. Members can differ in their site and coverage, and their own records have the known errors."], "members": [{"member": "aniline", "note": "1s of N in aniline, bonded to 2 H and C, and to Si of the surface; counted from free aniline's N bonded to 2 H and C; its sort is unchecked against measurements", "r²SCAN": 2.34, "HSE06": 2.42, "PBEsol": 2.26}, {"member": "PhSH", "note": "2p3/2 of S in PhSH, bonded to H and C, and to Si of the surface; counted from free PhSH's S bonded to H and C; its sort is unchecked against measurements", "r²SCAN": 1.47, "HSE06": 1.54, "PBEsol": 1.37}, {"member": "benzaldehyde", "note": "1s of O in benzaldehyde, bonded to C, and to Si of the surface; counted from free benzaldehyde's O bonded to C; its sort is unchecked against measurements", "r²SCAN": 1.95, "HSE06": 1.96, "PBEsol": 1.86}], "agreement": {"margin": 0.1, "all methods": {"on_each_member's_sign": {"agree": 3, "disagree": 0}, "on_each_pair's_order": {"agree": 3, "disagree": 0}}, "HSE06 against r²SCAN": {"on_each_member's_sign": {"agree": 3, "disagree": 0}, "on_each_pair's_order": {"agree": 3, "disagree": 0}, "mean_difference": 0.0533, "mean_absolute_difference_as_percent_of_the_mean_size": 2.8, "mean_absolute_difference_in_changes_between_members_as_percent_of_their_mean_size": 8.0}, "PBEsol against r²SCAN": {"on_each_member's_sign": {"agree": 3, "disagree": 0}, "on_each_pair's_order": {"agree": 3, "disagree": 0}, "mean_difference": -0.09, "mean_absolute_difference_as_percent_of_the_mean_size": 4.7, "mean_absolute_difference_in_changes_between_members_as_percent_of_their_mean_size": 2.3}}}, {"quantity": "C 1s binding energy from the clean face's vacuum level, in eV", "methods_and_checks": ["Plane-wave PAW DFT in VASP 6.6.1, as the difference of total energies with and without a core hole, corrected on a surface for the hole's periodic images. Each functional takes the same structure, which r²SCAN+rVV10 in our DFT code relaxed, mostly from a learned potential's proposal. Each element's binding energies are tied to one measured line, so the functionals' agreement on their size shows little, and it's their changes between members that test them. The runs have a frozen core, and on our test molecules r²SCAN's 2p shifts of Al, Si, P and S were on average 6 to 7% larger than all-electron PySCF's, by up to 0.6 eV, and some metals' were off by as large a share or more. A small shift whose initial- and final-state parts nearly cancel can be off by a larger one. A member with unlike atoms of an element gives the sort that its note names. Unless the quantity names an element, that atom can be of another element from one member to the next, as the one that binds comes first. Outside metals each face has its own zero, its vacuum level, so a change of binding energy between faces includes that of their potentials, and spectra wouldn't show it as it stands. Members can differ in their site and coverage, and their own records have the known errors."], "members": [{"member": "aniline", "note": "1s of C in aniline, bonded to 2 C and N; its sort is unchecked against measurements", "r²SCAN": 292.13, "HSE06": 292.19, "PBEsol": 292.14}, {"member": "PhSH", "note": "1s of C in PhSH, bonded to 2 C and S; its sort is unchecked against measurements", "r²SCAN": 291.74, "HSE06": 291.81, "PBEsol": 291.77}, {"member": "benzaldehyde", "note": "1s of C in benzaldehyde, bonded to H, O and C; its own record has a doubt; its sort is unchecked against measurements. Its energy was slow to settle, probably as electrons drifted into a level that the hole pulls down, so every functional's value may include some or all of that transfer.", "HSE06": 294.04, "PBEsol": 293.51}]}, {"quantity": "shift from the substrate's own line, of a surface atom that the species has changed, in eV", "methods_and_checks": ["Plane-wave PAW DFT in VASP 6.6.1, as the difference of total energies with and without a core hole, corrected on a surface for the hole's periodic images. Each functional takes the same structure, which r²SCAN+rVV10 in our DFT code relaxed, mostly from a learned potential's proposal. Each element's binding energies are tied to one measured line, so the functionals' agreement on their size shows little, and it's their changes between members that test them. The runs have a frozen core, and on our test molecules r²SCAN's 2p shifts of Al, Si, P and S were on average 6 to 7% larger than all-electron PySCF's, by up to 0.6 eV, and some metals' were off by as large a share or more. A small shift whose initial- and final-state parts nearly cancel can be off by a larger one. A member with unlike atoms of an element gives the sort that its note names. Unless the quantity names an element, that atom can be of another element from one member to the next, as the one that binds comes first. Outside metals each face has its own zero, its vacuum level, so a change of binding energy between faces includes that of their potentials, and spectra wouldn't show it as it stands. Members can differ in their site and coverage, and their own records have the known errors."], "members": [{"member": "aniline", "note": "2p3/2 of surface Si bonded to 4 O, and to N of the species; its sort is unchecked against measurements", "r²SCAN": 0.43, "HSE06": 0.47, "PBEsol": 0.41}, {"member": "PhSH", "note": "2p3/2 of surface Si bonded to 4 O, and to S of the species; its sort is unchecked against measurements", "r²SCAN": 0.39, "HSE06": 0.47, "PBEsol": 0.38}, {"member": "benzaldehyde", "note": "2p3/2 of surface Si bonded to 4 O, and to O of the species; its sort is unchecked against measurements", "r²SCAN": 0.54, "HSE06": 0.59, "PBEsol": 0.51}], "agreement": {"margin": 0.1, "all methods": {"on_each_member's_sign": {"agree": 3, "disagree": 0}, "on_each_pair's_order": {"agree": 1, "disagree": 0, "too_close_to_tell": 2}}, "HSE06 against r²SCAN": {"on_each_member's_sign": {"agree": 3, "disagree": 0}, "on_each_pair's_order": {"agree": 2, "disagree": 0, "too_close_to_tell": 1}, "mean_difference": 0.0567, "mean_absolute_difference_as_percent_of_the_mean_size": 12.5, "mean_absolute_difference_in_changes_between_members_as_percent_of_their_mean_size": 26.7}, "PBEsol against r²SCAN": {"on_each_member's_sign": {"agree": 3, "disagree": 0}, "on_each_pair's_order": {"agree": 1, "disagree": 0, "too_close_to_tell": 2}, "mean_difference": -0.02, "mean_absolute_difference_as_percent_of_the_mean_size": 4.4, "mean_absolute_difference_in_changes_between_members_as_percent_of_their_mean_size": 13.3}}}]}